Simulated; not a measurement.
{"material": "amorphous Sn₀.₈Zr₀.₂O₂ on 4H-SiC", "family": "amorphous insulators on GaN and silicon carbide", "design": {"channel": "4H-SiC", "host": "Sn", "guest": "Zr", "share": 0.2, "nitrogen": 0}, "what": "one periodic stack of amorphous Sn₀.₈Zr₀.₂O₂ and 4H-SiC(0001), with two interfaces", "formula": "Sn28Zr7C120H24O82Si120", "method": "Quenched from the melt with the learned potential PET-MAD, and partly relaxed in r²SCAN with the channel's inner planes held. The barriers use this stack's line-up, HSE06 edges for the channel, and dielectric-dependent PBE0 edges for the vibrating glass. The channel is two mirrored halves, whose backs are capped with hydrogen and face each other across a gap.", "check_against_measurements": {"summary": "Barriers for holes were compared with 18 photoemission values from three groups, mostly of simple oxides on GaN. A change of insulator within one group's values was 0.63 eV off, against 1.03 eV for predicting no change, but among the metal oxides alone it was hardly better than predicting no change. Barriers for electrons failed the same check (1.6 eV off, no better than no change), and oxynitrides, the interface's own dipole and the other properties are unchecked.", "properties": {"barrier for holes": {"bar": "missed, with an error in a change of 0.63 eV, where 0.5 was allowed and predicting no change gives 1.03", "least_change_taken_as_resolved": "0.65 eV"}}, "failed": {"barrier for electrons": "an error in a change of 1.63 eV, against a bar of 0.50 and 1.60 for predicting no change"}}, "known_limit": "Against 12 measured cases on GaN and SiC, ten of this method's conduction edges were within about 0.8 eV, as often high as low. MgO's was about 3 eV too low, and that of an oxide of Al and Ti 1.5 eV too high. So a change in the barrier for electrons between insulators was no better than predicting none.", "caveats": ["By our own rule, a cell is partly crystallised if its cations' strongest Bragg peak is over half a perfect crystal's. Glassy ones have 0.15 to 0.4 of it, and some lie between.", "The hybrid's gaps of these glasses can miss those of real films by about 2 eV either way. Silica's is 9.9 eV against a measured 8.9 (Afanas'ev and Stesmans, 2000), and MgO's barriers on GaN are 2.3 eV for holes and 0.1 for electrons, against a measured 1.2 and 2.8 (Supardan and colleagues, 2019)."], "quench_ps": 13.8, "partly_crystallised": false, "strongest_bragg_peak_of_the_cations": 0.232, "barriers_ev": {"electrons": -1.834, "holes": 2.191}, "r2scan_gap_at_one_k_point_ev": 0.364, "largest_force_left_ev_angstrom": 1.116, "structure_from_learned_potential": {"lattice_angstrom": [[9.228, 5.328, 0.0], [-9.228, 5.328, 0.0], [0.0, 0.0, 45.977]], "sites_fractional": [["Si", 0.9973, 0.4994, 0.5967], ["Si", 0.1684, 0.8332, 0.5964], ["Si", 0.0, 0.0016, 0.596], ["Si", 0.1681, 0.3323, 0.5968], ["Si", 0.3291, 0.6601, 0.5976], ["Si", 0.3337, 0.166, 0.5958], ["Si", 0.5018, 0.501, 0.5958], ["Si", 0.6698, 0.832, 0.5975], ["Si", 0.4979, 0.998, 0.5964], ["Si", 0.6664, 0.3313, 0.5951], ["Si", 0.8341, 0.6665, 0.5975], ["Si", 0.834, 0.1652, 0.5955], ["C", 0.1657, 0.665, 0.5828], ["C", 0.334, 0.0, 0.5821], ["C", 0.168, 0.1668, 0.5822], ["C", 0.3339, 0.4983, 0.5825], ["C", 0.499, 0.8304, 0.5842], ["C", 0.5003, 0.333, 0.5823], ["C", 0.6686, 0.6665, 0.5826], ["C", 0.8325, 0.9989, 0.582], ["C", 0.6658, 0.1644, 0.5823], ["C", 0.8318, 0.4997, 0.5825], ["C", 0.0002, 0.8327, 0.5832], ["C", 0.0011, 0.3336, 0.5829], ["Si", 0.1665, 0.6662, 0.5418], ["Si", 0.3333, 0.9999, 0.5414], ["Si", 0.1669, 0.1668, 0.5414], ["Si", 0.3333, 0.4998, 0.5416], ["Si", 0.4997, 0.8326, 0.5423], ["Si", 0.4999, 0.3333, 0.5413], ["Si", 0.6673, 0.6669, 0.5417], ["Si", 0.8329, 0.9995, 0.5414], ["Si", 0.6663, 0.166, 0.5413], ["Si", 0.8331, 0.5003, 0.5415], ["Si", 0.9998, 0.833, 0.5419], ["Si", 0.0005, 0.3336, 0.5418], ["C", 0.1667, 0.5, 0.5277], ["C", 0.3333, 0.8333, 0.5277], ["C", 0.1667, 1.0, 0.5277], ["C", 0.3333, 0.3333, 0.5277], ["C", 0.5, 0.6667, 0.5277], ["C", 0.5, 0.1667, 0.5277], ["C", 0.6667, 0.5, 0.5277], ["C", 0.8333, 0.8333, 0.5277], ["C", 0.6667, 1.0, 0.5277], ["C", 0.8333, 0.3333, 0.5277], ["C", 0.0, 0.6667, 0.5277], ["C", 0.0, 0.1667, 0.5277], ["Si", 0.1667, 0.5, 0.4865], ["Si", 0.3333, 0.8333, 0.4865], ["Si", 0.1667, 1.0, 0.4865], ["Si", 0.3333, 0.3333, 0.4865], ["Si", 0.5, 0.6667, 0.4865], ["Si", 0.5, 0.1667, 0.4865], ["Si", 0.6667, 0.5, 0.4865], ["Si", 0.8333, 0.8333, 0.4865], ["Si", 0.6667, 1.0, 0.4865], ["Si", 0.8333, 0.3333, 0.4865], ["Si", 0.0, 0.6667, 0.4865], ["Si", 0.0, 0.1667, 0.4865], ["C", 0.1667, 0.6667, 0.4728], ["C", 0.3333, 0.0, 0.4728], ["C", 0.1667, 0.1667, 0.4728], ["C", 0.3333, 0.5, 0.4728], ["C", 0.5, 0.8333, 0.4728], ["C", 0.5, 0.3333, 0.4728], ["C", 0.6667, 0.6667, 0.4728], ["C", 0.8333, 0.0, 0.4728], ["C", 0.6667, 0.1667, 0.4728], ["C", 0.8333, 0.5, 0.4728], ["C", 0.0, 0.8333, 0.4728], ["C", 0.0, 0.3333, 0.4728], ["Si", 0.1667, 0.6667, 0.4317], ["Si", 0.3333, 0.0, 0.4317], ["Si", 0.1667, 0.1667, 0.4317], ["Si", 0.3333, 0.5, 0.4317], ["Si", 0.5, 0.8333, 0.4317], ["Si", 0.5, 0.3333, 0.4317], ["Si", 0.6667, 0.6667, 0.4317], ["Si", 0.8333, 0.0, 0.4317], ["Si", 0.6667, 0.1667, 0.4317], ["Si", 0.8333, 0.5, 0.4317], ["Si", 0.0, 0.8333, 0.4317], ["Si", 0.0, 0.3333, 0.4317], ["C", 1.0, 0.5, 0.4182], ["C", 0.1667, 0.8333, 0.4182], ["C", 0.0, 0.0, 0.4182], ["C", 0.1667, 0.3333, 0.4182], ["C", 0.3333, 0.6667, 0.4182], ["C", 0.3333, 0.1667, 0.4182], ["C", 0.5, 0.5, 0.4182], ["C", 0.6667, 0.8333, 0.4182], ["C", 0.5, 1.0, 0.4182], ["C", 0.6667, 0.3333, 0.4182], ["C", 0.8333, 0.6667, 0.4182], ["C", 0.8333, 0.1667, 0.4182], ["Si", 1.0, 0.5, 0.377], ["Si", 0.1667, 0.8333, 0.377], ["Si", 0.0, 0.0, 0.377], ["Si", 0.1667, 0.3333, 0.377], ["Si", 0.3333, 0.6667, 0.377], ["Si", 0.3333, 0.1667, 0.377], ["Si", 0.5, 0.5, 0.377], ["Si", 0.6667, 0.8333, 0.377], ["Si", 0.5, 1.0, 0.377], ["Si", 0.6667, 0.3333, 0.377], ["Si", 0.8333, 0.6667, 0.377], ["Si", 0.8333, 0.1667, 0.377], ["C", 0.1667, 0.6667, 0.3633], ["C", 0.3333, 0.0, 0.3633], ["C", 0.1667, 0.1667, 0.3633], ["C", 0.3333, 0.5, 0.3633], ["C", 0.5, 0.8333, 0.3633], ["C", 0.5, 0.3333, 0.3633], ["C", 0.6667, 0.6667, 0.3633], ["C", 0.8333, 0.0, 0.3633], ["C", 0.6667, 0.1667, 0.3633], ["C", 0.8333, 0.5, 0.3633], ["C", 0.0, 0.8333, 0.3633], ["C", 0.0, 0.3333, 0.3633], ["H", 0.1667, 0.6667, 0.34], ["H", 0.3333, 0.0, 0.34], ["H", 0.1667, 0.1667, 0.34], ["H", 0.3333, 0.5, 0.34], ["H", 0.5, 0.8333, 0.34], ["H", 0.5, 0.3333, 0.34], ["H", 0.6667, 0.6667, 0.34], ["H", 0.8333, 0.0, 0.34], ["H", 0.6667, 0.1667, 0.34], ["H", 0.8333, 0.5, 0.34], ["H", 0.0, 0.8333, 0.34], ["H", 0.0, 0.3333, 0.34], ["Si", 0.0018, 0.5043, 0.9994], ["Si", 0.1664, 0.8377, 0.9995], ["Si", 0.9991, 0.001, 0.9997], ["Si", 0.1691, 0.3375, 0.0005], ["Si", 0.3358, 0.6706, 0.9991], ["Si", 0.3346, 0.1735, 0.9998], ["Si", 0.5014, 0.5039, 0.9992], ["Si", 0.6657, 0.8383, 0.9994], ["Si", 0.4979, 0.0017, 0.9993], ["Si", 0.6681, 0.3352, 0.9971], ["Si", 0.8353, 0.6693, 0.9989], ["Si", 0.8371, 0.172, 0.9999], ["C", 0.1685, 0.6707, 0.013], ["C", 0.3339, 0.0048, 0.0133], ["C", 0.1666, 0.1686, 0.0136], ["C", 0.3357, 0.5045, 0.0138], ["C", 0.5003, 0.8371, 0.0136], ["C", 0.5028, 0.3372, 0.0131], ["C", 0.6682, 0.6717, 0.0126], ["C", 0.833, 0.0028, 0.0136], ["C", 0.6668, 0.1684, 0.0123], ["C", 0.8332, 0.501, 0.013], ["C", 0.0, 0.8353, 0.0138], ["C", 0.0015, 0.3376, 0.0139], ["Si", 0.1668, 0.6672, 0.0542], ["Si", 0.3334, 0.0009, 0.0544], ["Si", 0.1667, 0.1668, 0.0545], ["Si", 0.3339, 0.5009, 0.0545], ["Si", 0.5001, 0.834, 0.0545], ["Si", 0.5009, 0.3341, 0.0541], ["Si", 0.667, 0.6676, 0.0541], ["Si", 0.8331, 0.0002, 0.0545], ["Si", 0.6665, 0.1672, 0.0539], ["Si", 0.833, 0.4998, 0.054], ["Si", 0.9999, 0.8334, 0.0545], ["Si", 0.0001, 0.3342, 0.0546], ["C", 0.1667, 0.5, 0.0683], ["C", 0.3333, 0.8333, 0.0683], ["C", 0.1667, 1.0, 0.0683], ["C", 0.3333, 0.3333, 0.0683], ["C", 0.5, 0.6667, 0.0683], ["C", 0.5, 0.1667, 0.0683], ["C", 0.6667, 0.5, 0.0683], ["C", 0.8333, 0.8333, 0.0683], ["C", 0.6667, 1.0, 0.0683], ["C", 0.8333, 0.3333, 0.0683], ["C", 0.0, 0.6667, 0.0683], ["C", 0.0, 0.1667, 0.0683], ["Si", 0.1667, 0.5, 0.1095], ["Si", 0.3333, 0.8333, 0.1095], ["Si", 0.1667, 1.0, 0.1095], ["Si", 0.3333, 0.3333, 0.1095], ["Si", 0.5, 0.6667, 0.1095], ["Si", 0.5, 0.1667, 0.1095], ["Si", 0.6667, 0.5, 0.1095], ["Si", 0.8333, 0.8333, 0.1095], ["Si", 0.6667, 1.0, 0.1095], ["Si", 0.8333, 0.3333, 0.1095], ["Si", 0.0, 0.6667, 0.1095], ["Si", 0.0, 0.1667, 0.1095], ["C", 0.1667, 0.6667, 0.1232], ["C", 0.3333, 0.0, 0.1232], ["C", 0.1667, 0.1667, 0.1232], ["C", 0.3333, 0.5, 0.1232], ["C", 0.5, 0.8333, 0.1232], ["C", 0.5, 0.3333, 0.1232], ["C", 0.6667, 0.6667, 0.1232], ["C", 0.8333, 0.0, 0.1232], ["C", 0.6667, 0.1667, 0.1232], ["C", 0.8333, 0.5, 0.1232], ["C", 0.0, 0.8333, 0.1232], ["C", 0.0, 0.3333, 0.1232], ["Si", 0.1667, 0.6667, 0.1643], ["Si", 0.3333, 0.0, 0.1643], ["Si", 0.1667, 0.1667, 0.1643], ["Si", 0.3333, 0.5, 0.1643], ["Si", 0.5, 0.8333, 0.1643], ["Si", 0.5, 0.3333, 0.1643], ["Si", 0.6667, 0.6667, 0.1643], ["Si", 0.8333, 0.0, 0.1643], ["Si", 0.6667, 0.1667, 0.1643], ["Si", 0.8333, 0.5, 0.1643], ["Si", 0.0, 0.8333, 0.1643], ["Si", 0.0, 0.3333, 0.1643], ["C", 1.0, 0.5, 0.1779], ["C", 0.1667, 0.8333, 0.1779], ["C", 0.0, 0.0, 0.1779], ["C", 0.1667, 0.3333, 0.1779], ["C", 0.3333, 0.6667, 0.1779], ["C", 0.3333, 0.1667, 0.1779], ["C", 0.5, 0.5, 0.1779], ["C", 0.6667, 0.8333, 0.1779], ["C", 0.5, 1.0, 0.1779], ["C", 0.6667, 0.3333, 0.1779], ["C", 0.8333, 0.6667, 0.1779], ["C", 0.8333, 0.1667, 0.1779], ["Si", 1.0, 0.5, 0.2191], ["Si", 0.1667, 0.8333, 0.2191], ["Si", 0.0, 0.0, 0.2191], ["Si", 0.1667, 0.3333, 0.2191], ["Si", 0.3333, 0.6667, 0.2191], ["Si", 0.3333, 0.1667, 0.2191], ["Si", 0.5, 0.5, 0.2191], ["Si", 0.6667, 0.8333, 0.2191], ["Si", 0.5, 1.0, 0.2191], ["Si", 0.6667, 0.3333, 0.2191], ["Si", 0.8333, 0.6667, 0.2191], ["Si", 0.8333, 0.1667, 0.2191], ["C", 0.1667, 0.6667, 0.2328], ["C", 0.3333, 0.0, 0.2328], ["C", 0.1667, 0.1667, 0.2328], ["C", 0.3333, 0.5, 0.2328], ["C", 0.5, 0.8333, 0.2328], ["C", 0.5, 0.3333, 0.2328], ["C", 0.6667, 0.6667, 0.2328], ["C", 0.8333, 0.0, 0.2328], ["C", 0.6667, 0.1667, 0.2328], ["C", 0.8333, 0.5, 0.2328], ["C", 0.0, 0.8333, 0.2328], ["C", 0.0, 0.3333, 0.2328], ["H", 0.1667, 0.6667, 0.256], ["H", 0.3333, 0.0, 0.256], ["H", 0.1667, 0.1667, 0.256], ["H", 0.3333, 0.5, 0.256], ["H", 0.5, 0.8333, 0.256], ["H", 0.5, 0.3333, 0.256], ["H", 0.6667, 0.6667, 0.256], ["H", 0.8333, 0.0, 0.256], ["H", 0.6667, 0.1667, 0.256], ["H", 0.8333, 0.5, 0.256], ["H", 0.0, 0.8333, 0.256], ["H", 0.0, 0.3333, 0.256], ["O", 0.1738, 0.3317, 0.6323], ["O", 0.1523, 0.0161, 0.6763], ["O", 0.8697, 0.05, 0.8599], ["Sn", 0.6088, 0.2042, 0.7171], ["O", 0.6827, 0.466, 0.9131], ["Sn", 0.6759, 0.8759, 0.8758], ["O", 0.4409, 0.359, 0.8259], ["O", 0.1736, 0.9979, 0.9055], ["Sn", 0.2795, 0.16, 0.8292], ["O", 0.3731, 0.4375, 0.7624], ["O", 0.3382, 0.1818, 0.9637], ["O", 0.0061, 0.1756, 0.9149], ["Sn", 0.5853, 0.1377, 0.8407], ["O", 0.8502, 0.1783, 0.9641], ["Sn", 0.2932, 0.5965, 0.674], ["O", 0.5519, 0.9355, 0.8504], ["Sn", 0.0484, 0.1196, 0.772], ["O", 0.2227, 0.0906, 0.7884], ["Sn", 0.967, 0.3185, 0.7126], ["O", 0.3473, 0.7472, 0.7372], ["Sn", 0.3095, 0.3097, 0.7256], ["O", 0.1031, 0.2561, 0.8043], ["O", 0.8777, 0.3684, 0.9182], ["O", 0.8342, 0.6627, 0.6336], ["O", 0.3741, 0.4045, 0.9001], ["O", 0.3469, 0.6787, 0.9639], ["O", 0.4366, 0.6332, 0.8413], ["Sn", 0.1149, 0.166, 0.6595], ["O", 0.0752, 0.4937, 0.6859], ["O", 0.6608, 0.8554, 0.963], ["O", 0.4523, 0.2362, 0.736], ["O", 0.5235, 0.6958, 0.6816], ["O", 0.3143, 0.6383, 0.6323], ["Zr", 0.0625, 0.3774, 0.9343], ["Sn", 0.5017, 0.344, 0.6566], ["Sn", 0.8708, 0.774, 0.8276], ["O", 0.2434, 0.7373, 0.8496], ["O", 0.6635, 0.659, 0.7957], ["O", 0.5017, 0.5016, 0.9641], ["Sn", 0.4737, 0.8262, 0.9352], ["O", 0.6466, 0.0445, 0.6945], ["Zr", 0.2991, 0.9489, 0.6664], ["O", 0.0124, 0.6823, 0.901], ["O", 0.7174, 0.7402, 0.8539], ["O", 0.6395, 0.782, 0.7359], ["Sn", 0.0424, 0.8797, 0.7096], ["Sn", 0.6987, 0.1293, 0.7783], ["O", 0.1869, 0.8438, 0.6313], ["Sn", 0.6736, 0.2206, 0.9153], ["O", 0.9848, 0.176, 0.6884], ["Sn", 0.2592, 0.5469, 0.7521], ["O", 0.7038, 0.2473, 0.8726], ["O", 0.5304, 0.037, 0.746], ["Sn", 0.6759, 0.1493, 0.6557], ["Sn", 0.399, 0.7891, 0.8203], ["O", 0.2052, 0.5405, 0.9123], ["O", 0.335, 0.6157, 0.7926], ["Sn", 0.304, 0.0086, 0.9389], ["O", 0.1027, 0.31, 0.7435], ["O", 0.6653, 0.0169, 0.9163], ["Sn", 0.7088, 0.7143, 0.6642], ["Zr", 0.3141, 0.0073, 0.7559], ["O", 0.9884, 0.9963, 0.9645], ["Zr", 0.1793, 0.8273, 0.879], ["O", 0.2786, 0.848, 0.79], ["Sn", 0.7122, 0.8423, 0.7746], ["O", 0.5871, 0.9088, 0.7938], ["O", 0.1534, 0.1872, 0.8569], ["O", 0.067, 0.8329, 0.7521], ["O", 0.0414, 0.7231, 0.6854], ["O", 0.668, 0.3341, 0.9615], ["O", 0.1481, 0.0928, 0.7357], ["O", 0.4964, 0.0074, 0.6326], ["O", 0.6845, 0.5103, 0.6776], ["O", 0.1173, 0.4192, 0.8582], ["Sn", 0.0738, 0.6935, 0.7802], ["O", 0.341, 0.1718, 0.6319], ["O", 0.5022, 0.731, 0.8997], ["O", 0.9097, 0.9182, 0.7947], ["O", 0.3603, 0.8083, 0.6806], ["O", 0.1668, 0.8473, 0.9643], ["O", 0.0445, 0.8919, 0.8544], ["O", 0.9987, 0.0125, 0.6307], ["O", 0.6595, 0.32, 0.6315], ["O", 0.836, 0.062, 0.7617], ["O", 0.8327, 0.8883, 0.9062], ["O", 0.793, 0.2795, 0.7414], ["O", 0.5036, 0.1705, 0.6774], ["O", 0.9325, 0.6438, 0.8109], ["Sn", 0.9035, 0.5419, 0.6662], ["Sn", 0.8427, 0.0135, 0.9404], ["O", 0.8309, 0.1651, 0.631], ["O", 0.4708, 0.1771, 0.9168], ["O", 0.3681, 0.0598, 0.8496], ["O", 0.4804, 0.9919, 0.9631], ["O", 0.5123, 0.5034, 0.6317], ["Sn", 0.5223, 0.8414, 0.7125], ["Sn", 0.454, 0.5229, 0.8053], ["Sn", 0.9847, 0.2412, 0.8388], ["O", 0.5417, 0.1504, 0.7987], ["O", 0.8514, 0.8394, 0.6937], ["O", 0.6815, 0.8288, 0.6324], ["O", 0.3363, 0.873, 0.9123], ["O", 0.1712, 0.3444, 0.9656], ["O", 0.2759, 0.9536, 0.7142], ["Sn", 0.0268, 0.0349, 0.886], ["O", 0.7942, 0.325, 0.6853], ["O", 0.7998, 0.2078, 0.8177], ["O", 0.984, 0.4972, 0.6317], ["O", 0.0649, 0.5308, 0.7593], ["Zr", 0.3109, 0.5246, 0.8785], ["Zr", 0.8786, 0.5608, 0.9318], ["Zr", 0.4878, 0.3776, 0.9306], ["O", 0.0044, 0.505, 0.9637], ["O", 0.2996, 0.4914, 0.711], ["O", 0.3253, 0.3028, 0.6812], ["O", 0.8427, 0.6663, 0.9639]]}, "structure_after_r2scan": {"lattice_angstrom": [[9.228, 5.328, 0.0], [-9.228, 5.328, 0.0], [0.0, 0.0, 45.977]], "sites_fractional": [["Si", 0.997, 0.4979, 0.5964], ["Si", 0.1667, 0.8309, 0.5948], ["Si", 0.0017, 0.0007, 0.5965], ["Si", 0.1687, 0.3311, 0.5973], ["Si", 0.329, 0.66, 0.5983], ["Si", 0.333, 0.164, 0.5955], ["Si", 0.5026, 0.5008, 0.5958], ["Si", 0.6686, 0.8313, 0.5968], ["Si", 0.4979, 0.9965, 0.5953], ["Si", 0.6673, 0.3303, 0.5944], ["Si", 0.8338, 0.6647, 0.5966], ["Si", 0.8357, 0.1642, 0.5952], ["C", 0.1657, 0.6633, 0.5828], ["C", 0.3336, 0.9989, 0.5818], ["C", 0.1682, 0.1659, 0.5824], ["C", 0.3342, 0.4981, 0.5833], ["C", 0.4982, 0.8291, 0.5839], ["C", 0.5001, 0.3319, 0.5827], ["C", 0.6682, 0.6657, 0.5825], ["C", 0.8341, 0.9979, 0.5823], ["C", 0.6668, 0.1634, 0.5821], ["C", 0.8318, 0.4982, 0.5822], ["C", 0.9995, 0.8319, 0.583], ["C", 0.0022, 0.3329, 0.5832], ["Si", 0.1666, 0.6657, 0.5416], ["Si", 0.3333, 0.9999, 0.541], ["Si", 0.1668, 0.1667, 0.5414], ["Si", 0.3333, 0.4998, 0.5418], ["Si", 0.4993, 0.832, 0.542], ["Si", 0.4998, 0.3332, 0.5412], ["Si", 0.6672, 0.6667, 0.5414], ["Si", 0.8335, 0.9994, 0.5414], ["Si", 0.6667, 0.1658, 0.541], ["Si", 0.8332, 0.5001, 0.5412], ["Si", 0.9995, 0.833, 0.5416], ["Si", 0.0009, 0.3335, 0.5417], ["C", 0.1667, 0.5, 0.5277], ["C", 0.3333, 0.8333, 0.5277], ["C", 0.1667, 1.0, 0.5277], ["C", 0.3333, 0.3333, 0.5277], ["C", 0.5, 0.6667, 0.5277], ["C", 0.5, 0.1667, 0.5277], ["C", 0.6667, 0.5, 0.5277], ["C", 0.8333, 0.8333, 0.5277], ["C", 0.6667, 1.0, 0.5277], ["C", 0.8333, 0.3333, 0.5277], ["C", 0.0, 0.6667, 0.5277], ["C", 0.0, 0.1667, 0.5277], ["Si", 0.1667, 0.5, 0.4865], ["Si", 0.3333, 0.8333, 0.4865], ["Si", 0.1667, 1.0, 0.4865], ["Si", 0.3333, 0.3333, 0.4865], ["Si", 0.5, 0.6667, 0.4865], ["Si", 0.5, 0.1667, 0.4865], ["Si", 0.6667, 0.5, 0.4865], ["Si", 0.8333, 0.8333, 0.4865], ["Si", 0.6667, 1.0, 0.4865], ["Si", 0.8333, 0.3333, 0.4865], ["Si", 0.0, 0.6667, 0.4865], ["Si", 0.0, 0.1667, 0.4865], ["C", 0.1667, 0.6667, 0.4728], ["C", 0.3333, 0.0, 0.4728], ["C", 0.1667, 0.1667, 0.4728], ["C", 0.3333, 0.5, 0.4728], ["C", 0.5, 0.8333, 0.4728], ["C", 0.5, 0.3333, 0.4728], ["C", 0.6667, 0.6667, 0.4728], ["C", 0.8333, 0.0, 0.4728], ["C", 0.6667, 0.1667, 0.4728], ["C", 0.8333, 0.5, 0.4728], ["C", 0.0, 0.8333, 0.4728], ["C", 0.0, 0.3333, 0.4728], ["Si", 0.1667, 0.6667, 0.4317], ["Si", 0.3333, 0.0, 0.4317], ["Si", 0.1667, 0.1667, 0.4317], ["Si", 0.3333, 0.5, 0.4317], ["Si", 0.5, 0.8333, 0.4317], ["Si", 0.5, 0.3333, 0.4317], ["Si", 0.6667, 0.6667, 0.4317], ["Si", 0.8333, 0.0, 0.4317], ["Si", 0.6667, 0.1667, 0.4317], ["Si", 0.8333, 0.5, 0.4317], ["Si", 0.0, 0.8333, 0.4317], ["Si", 0.0, 0.3333, 0.4317], ["C", 1.0, 0.5, 0.4182], ["C", 0.1667, 0.8333, 0.4182], ["C", 0.0, 0.0, 0.4182], ["C", 0.1667, 0.3333, 0.4182], ["C", 0.3333, 0.6667, 0.4182], ["C", 0.3333, 0.1667, 0.4182], ["C", 0.5, 0.5, 0.4182], ["C", 0.6667, 0.8333, 0.4182], ["C", 0.5, 1.0, 0.4182], ["C", 0.6667, 0.3333, 0.4182], ["C", 0.8333, 0.6667, 0.4182], ["C", 0.8333, 0.1667, 0.4182], ["Si", 1.0, 0.5, 0.377], ["Si", 0.1667, 0.8333, 0.377], ["Si", 0.0, 0.0, 0.377], ["Si", 0.1667, 0.3333, 0.377], ["Si", 0.3333, 0.6667, 0.377], ["Si", 0.3333, 0.1667, 0.377], ["Si", 0.5, 0.5, 0.377], ["Si", 0.6667, 0.8333, 0.377], ["Si", 0.5, 1.0, 0.377], ["Si", 0.6667, 0.3333, 0.377], ["Si", 0.8333, 0.6667, 0.377], ["Si", 0.8333, 0.1667, 0.377], ["C", 0.1667, 0.6667, 0.3633], ["C", 0.3333, 0.0, 0.3633], ["C", 0.1667, 0.1667, 0.3633], ["C", 0.3333, 0.5, 0.3633], ["C", 0.5, 0.8333, 0.3633], ["C", 0.5, 0.3333, 0.3633], ["C", 0.6667, 0.6667, 0.3633], ["C", 0.8333, 0.0, 0.3633], ["C", 0.6667, 0.1667, 0.3633], ["C", 0.8333, 0.5, 0.3633], ["C", 0.0, 0.8333, 0.3633], ["C", 0.0, 0.3333, 0.3633], ["H", 0.1667, 0.6667, 0.34], ["H", 0.3333, 0.0, 0.34], ["H", 0.1667, 0.1667, 0.34], ["H", 0.3333, 0.5, 0.34], ["H", 0.5, 0.8333, 0.34], ["H", 0.5, 0.3333, 0.34], ["H", 0.6667, 0.6667, 0.34], ["H", 0.8333, 0.0, 0.34], ["H", 0.6667, 0.1667, 0.34], ["H", 0.8333, 0.5, 0.34], ["H", 0.0, 0.8333, 0.34], ["H", 0.0, 0.3333, 0.34], ["Si", 0.002, 0.5031, 0.9999], ["Si", 0.1665, 0.8366, 0.9998], ["Si", 0.9991, 0.9999, 0.9999], ["Si", 0.1693, 0.3364, 0.0009], ["Si", 0.3361, 0.6695, 0.9992], ["Si", 0.3352, 0.1724, 0.0002], ["Si", 0.5011, 0.5029, 0.9997], ["Si", 0.6658, 0.8373, 0.9997], ["Si", 0.4985, 0.0008, 0.9996], ["Si", 0.6683, 0.3376, 0.998], ["Si", 0.8357, 0.6689, 0.9992], ["Si", 0.8373, 0.1712, 0.0], ["C", 0.1689, 0.6697, 0.0128], ["C", 0.3344, 0.004, 0.0133], ["C", 0.1668, 0.1675, 0.0134], ["C", 0.3357, 0.5037, 0.0137], ["C", 0.5006, 0.8362, 0.0134], ["C", 0.502, 0.3366, 0.0134], ["C", 0.6684, 0.671, 0.0124], ["C", 0.833, 0.002, 0.0134], ["C", 0.6672, 0.1687, 0.0119], ["C", 0.8345, 0.5017, 0.0132], ["C", 0.0002, 0.8347, 0.0137], ["C", 0.0017, 0.3367, 0.0139], ["Si", 0.1669, 0.6669, 0.0543], ["Si", 0.3335, 0.0008, 0.0545], ["Si", 0.1667, 0.1665, 0.0546], ["Si", 0.3338, 0.5008, 0.0546], ["Si", 0.5001, 0.8337, 0.0546], ["Si", 0.5005, 0.3338, 0.0544], ["Si", 0.6671, 0.6676, 0.0542], ["Si", 0.8329, 1.0, 0.0546], ["Si", 0.6666, 0.1671, 0.054], ["Si", 0.8334, 0.5, 0.0543], ["Si", 0.9999, 0.8332, 0.0546], ["Si", 0.0, 0.334, 0.0548], ["C", 0.1667, 0.5, 0.0683], ["C", 0.3333, 0.8333, 0.0683], ["C", 0.1667, 1.0, 0.0683], ["C", 0.3333, 0.3333, 0.0683], ["C", 0.5, 0.6667, 0.0683], ["C", 0.5, 0.1667, 0.0683], ["C", 0.6667, 0.5, 0.0683], ["C", 0.8333, 0.8333, 0.0683], ["C", 0.6667, 1.0, 0.0683], ["C", 0.8333, 0.3333, 0.0683], ["C", 0.0, 0.6667, 0.0683], ["C", 0.0, 0.1667, 0.0683], ["Si", 0.1667, 0.5, 0.1095], ["Si", 0.3333, 0.8333, 0.1095], ["Si", 0.1667, 1.0, 0.1095], ["Si", 0.3333, 0.3333, 0.1095], ["Si", 0.5, 0.6667, 0.1095], ["Si", 0.5, 0.1667, 0.1095], ["Si", 0.6667, 0.5, 0.1095], ["Si", 0.8333, 0.8333, 0.1095], ["Si", 0.6667, 1.0, 0.1095], ["Si", 0.8333, 0.3333, 0.1095], ["Si", 0.0, 0.6667, 0.1095], ["Si", 0.0, 0.1667, 0.1095], ["C", 0.1667, 0.6667, 0.1232], ["C", 0.3333, 0.0, 0.1232], ["C", 0.1667, 0.1667, 0.1232], ["C", 0.3333, 0.5, 0.1232], ["C", 0.5, 0.8333, 0.1232], ["C", 0.5, 0.3333, 0.1232], ["C", 0.6667, 0.6667, 0.1232], ["C", 0.8333, 0.0, 0.1232], ["C", 0.6667, 0.1667, 0.1232], ["C", 0.8333, 0.5, 0.1232], ["C", 0.0, 0.8333, 0.1232], ["C", 0.0, 0.3333, 0.1232], ["Si", 0.1667, 0.6667, 0.1643], ["Si", 0.3333, 0.0, 0.1643], ["Si", 0.1667, 0.1667, 0.1643], ["Si", 0.3333, 0.5, 0.1643], ["Si", 0.5, 0.8333, 0.1643], ["Si", 0.5, 0.3333, 0.1643], ["Si", 0.6667, 0.6667, 0.1643], ["Si", 0.8333, 0.0, 0.1643], ["Si", 0.6667, 0.1667, 0.1643], ["Si", 0.8333, 0.5, 0.1643], ["Si", 0.0, 0.8333, 0.1643], ["Si", 0.0, 0.3333, 0.1643], ["C", 1.0, 0.5, 0.1779], ["C", 0.1667, 0.8333, 0.1779], ["C", 0.0, 0.0, 0.1779], ["C", 0.1667, 0.3333, 0.1779], ["C", 0.3333, 0.6667, 0.1779], ["C", 0.3333, 0.1667, 0.1779], ["C", 0.5, 0.5, 0.1779], ["C", 0.6667, 0.8333, 0.1779], ["C", 0.5, 1.0, 0.1779], ["C", 0.6667, 0.3333, 0.1779], ["C", 0.8333, 0.6667, 0.1779], ["C", 0.8333, 0.1667, 0.1779], ["Si", 1.0, 0.5, 0.2191], ["Si", 0.1667, 0.8333, 0.2191], ["Si", 0.0, 0.0, 0.2191], ["Si", 0.1667, 0.3333, 0.2191], ["Si", 0.3333, 0.6667, 0.2191], ["Si", 0.3333, 0.1667, 0.2191], ["Si", 0.5, 0.5, 0.2191], ["Si", 0.6667, 0.8333, 0.2191], ["Si", 0.5, 1.0, 0.2191], ["Si", 0.6667, 0.3333, 0.2191], ["Si", 0.8333, 0.6667, 0.2191], ["Si", 0.8333, 0.1667, 0.2191], ["C", 0.1667, 0.6667, 0.2328], ["C", 0.3333, 0.0, 0.2328], ["C", 0.1667, 0.1667, 0.2328], ["C", 0.3333, 0.5, 0.2328], ["C", 0.5, 0.8333, 0.2328], ["C", 0.5, 0.3333, 0.2328], ["C", 0.6667, 0.6667, 0.2328], ["C", 0.8333, 0.0, 0.2328], ["C", 0.6667, 0.1667, 0.2328], ["C", 0.8333, 0.5, 0.2328], ["C", 0.0, 0.8333, 0.2328], ["C", 0.0, 0.3333, 0.2328], ["H", 0.1667, 0.6667, 0.256], ["H", 0.3333, 0.0, 0.256], ["H", 0.1667, 0.1667, 0.256], ["H", 0.3333, 0.5, 0.256], ["H", 0.5, 0.8333, 0.256], ["H", 0.5, 0.3333, 0.256], ["H", 0.6667, 0.6667, 0.256], ["H", 0.8333, 0.0, 0.256], ["H", 0.6667, 0.1667, 0.256], ["H", 0.8333, 0.5, 0.256], ["H", 0.0, 0.8333, 0.256], ["H", 0.0, 0.3333, 0.256], ["O", 0.177, 0.3276, 0.633], ["O", 0.169, 0.0196, 0.6815], ["O", 0.88, 0.0541, 0.8603], ["Sn", 0.6285, 0.2044, 0.7151], ["O", 0.6832, 0.4434, 0.9112], ["Sn", 0.6825, 0.8776, 0.8751], ["O", 0.4493, 0.3602, 0.8228], ["O", 0.1754, 0.988, 0.9066], ["Sn", 0.28, 0.1692, 0.8305], ["O", 0.3874, 0.4478, 0.7607], ["O", 0.3434, 0.1798, 0.9635], ["O", 0.0119, 0.1741, 0.9158], ["Sn", 0.5933, 0.1365, 0.8359], ["O", 0.854, 0.1779, 0.9641], ["Sn", 0.2911, 0.6072, 0.6759], ["O", 0.5636, 0.937, 0.8464], ["Sn", 0.0652, 0.132, 0.7721], ["O", 0.2325, 0.0841, 0.79], ["Sn", 0.9866, 0.3272, 0.713], ["O", 0.3608, 0.7291, 0.7338], ["Sn", 0.3402, 0.3246, 0.7246], ["O", 0.1229, 0.2434, 0.8084], ["O", 0.8771, 0.357, 0.9181], ["O", 0.8304, 0.6576, 0.6329], ["O", 0.3867, 0.4076, 0.9015], ["O", 0.348, 0.6751, 0.9636], ["O", 0.4448, 0.6321, 0.8406], ["Sn", 0.1235, 0.1635, 0.6603], ["O", 0.0725, 0.5003, 0.6856], ["O", 0.6613, 0.8552, 0.9625], ["O", 0.4778, 0.2421, 0.7346], ["O", 0.5133, 0.6869, 0.6819], ["O", 0.313, 0.6428, 0.6334], ["Zr", 0.0646, 0.375, 0.9352], ["Sn", 0.5086, 0.34, 0.6558], ["Sn", 0.8879, 0.7838, 0.8274], ["O", 0.2559, 0.7446, 0.8501], ["O", 0.6791, 0.6531, 0.7945], ["O", 0.5028, 0.4997, 0.9643], ["Sn", 0.4781, 0.8232, 0.9354], ["O", 0.6618, 0.0428, 0.692], ["Zr", 0.2998, 0.9505, 0.6619], ["O", 0.0087, 0.6674, 0.9018], ["O", 0.7287, 0.7448, 0.8529], ["O", 0.656, 0.7778, 0.7324], ["Sn", 0.0165, 0.8673, 0.7089], ["Sn", 0.713, 0.1051, 0.7749], ["O", 0.1803, 0.8391, 0.6302], ["Sn", 0.6759, 0.2224, 0.909], ["O", 0.0028, 0.1794, 0.6908], ["Sn", 0.2502, 0.5425, 0.7528], ["O", 0.7193, 0.2486, 0.867], ["O", 0.5424, 0.0248, 0.7417], ["Sn", 0.6778, 0.1457, 0.6541], ["Sn", 0.4004, 0.783, 0.8191], ["O", 0.2081, 0.5336, 0.9113], ["O", 0.3289, 0.6048, 0.7931], ["Sn", 0.3092, 0.003, 0.9398], ["O", 0.0846, 0.3246, 0.7513], ["O", 0.6682, 0.0172, 0.9138], ["Sn", 0.6958, 0.7035, 0.6613], ["Zr", 0.3552, 0.0377, 0.7614], ["O", 0.9873, 0.9924, 0.9646], ["Zr", 0.176, 0.8135, 0.881], ["O", 0.2906, 0.8525, 0.7878], ["Sn", 0.7493, 0.83, 0.7696], ["O", 0.6068, 0.8911, 0.7893], ["O", 0.1725, 0.1991, 0.8618], ["O", 0.937, 0.7984, 0.7494], ["O", 0.0327, 0.7212, 0.6853], ["O", 0.6694, 0.3478, 0.9625], ["O", 0.1787, 0.1309, 0.7376], ["O", 0.4942, 0.0056, 0.6317], ["O", 0.6851, 0.5078, 0.6777], ["O", 0.1234, 0.4248, 0.8565], ["Sn", 0.0792, 0.739, 0.7695], ["O", 0.3404, 0.165, 0.6323], ["O", 0.506, 0.7318, 0.8986], ["O", 0.9211, 0.9378, 0.798], ["O", 0.3586, 0.8235, 0.6821], ["O", 0.1672, 0.8445, 0.9645], ["O", 0.0551, 0.8972, 0.8558], ["O", 0.0101, 0.0093, 0.6317], ["O", 0.6617, 0.317, 0.6312], ["O", 0.8576, 0.0527, 0.7571], ["O", 0.836, 0.8889, 0.9062], ["O", 0.8035, 0.2699, 0.7407], ["O", 0.5067, 0.163, 0.6772], ["O", 0.9692, 0.6819, 0.8064], ["Sn", 0.9005, 0.5409, 0.6652], ["Sn", 0.8444, 0.0134, 0.9407], ["O", 0.8347, 0.162, 0.6309], ["O", 0.4741, 0.1682, 0.9166], ["O", 0.3882, 0.0782, 0.8467], ["O", 0.4805, 0.9874, 0.963], ["O", 0.5183, 0.5035, 0.6321], ["Sn", 0.539, 0.8474, 0.7123], ["Sn", 0.4691, 0.5312, 0.8041], ["Sn", 0.9879, 0.2434, 0.8392], ["O", 0.553, 0.1349, 0.7929], ["O", 0.8485, 0.8477, 0.6865], ["O", 0.6739, 0.8279, 0.632], ["O", 0.3359, 0.8639, 0.9129], ["O", 0.1727, 0.3426, 0.9659], ["O", 0.2114, 0.8996, 0.7332], ["Sn", 0.035, 0.0358, 0.8876], ["O", 0.7975, 0.3238, 0.6841], ["O", 0.8109, 0.2004, 0.8139], ["O", 0.9826, 0.4954, 0.6315], ["O", 0.0722, 0.5662, 0.7538], ["Zr", 0.319, 0.5193, 0.879], ["Zr", 0.8725, 0.5487, 0.9335], ["Zr", 0.4935, 0.3702, 0.9328], ["O", 0.0027, 0.5001, 0.9637], ["O", 0.262, 0.4616, 0.7103], ["O", 0.3423, 0.308, 0.6811], ["O", 0.8416, 0.6634, 0.9638]]}, "definitions": "The barrier for holes is the channel's valence edge less the insulator's, and that for electrons is the insulator's conduction edge less the channel's. By our own rule, the glass's valence edge passes over one filled level for every 20 anions, which in oxides usually puts it 0.2 to 0.7 eV under the highest, and with nitrogen can put it further. Its conduction edge passes over up to as many empty levels that are spread over fewer than ten atoms.", "run_times": ["r²SCAN and HSE06 on the channel's crystal (8 atoms): 8 s on 16 vCPUs (Intel Xeon).", "melt, quench and vibrations of the glass with PET-MAD, 6 runs (105 atoms): 1,659 to 2,196 s each on 4 vCPUs (AMD EPYC).", "r²SCAN relaxation of the glass in the DFT code, 6 runs (105 atoms): 96 to 334 s each on 16 vCPUs (AMD EPYC, Intel Xeon).", "levels of the glass in the DFT code, once with HSE06 and twice with dielectric-dependent PBE0, 6 runs (105 atoms): 301 to 720 s each on 16 vCPUs (AMD EPYC, Intel Xeon).", "melt and quench of the insulator on the channel with PET-MAD, 10 runs (285 atoms): 817 to 1,565 s each on 16 vCPUs (AMD EPYC, Intel Xeon).", "r²SCAN relaxation of the stack in the DFT code, 10 runs (381 atoms): 225 to 1,182 s each on 16 vCPUs (Intel Xeon)."]}